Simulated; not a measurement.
{"pair": "Sn–Pt", "atomic_numbers": [50, 78], "series": ["Short-range repulsion between Sn and another atom", "Short-range repulsion between Pt and another atom"], "about": "The energy of two neutral atoms as they're pushed together, over that of the separate atoms in the same method. It sets how an ion scatters and slows in plasma etching, sputtering and implantation. Each value is that of the lowest electronic state found with the nuclei at rest. A real collision can be too fast to stay in that state, and can eject electrons, and in a solid the neighbours change the last few eV.", "method": "All-electron calculations in PySCF, spin-unrestricted, with scalar relativity (spin-free X2C), Gaussian nuclei, density fitting and no spin–orbit coupling. The basis is Dyall's uncontracted all-electron triple-zeta one, to which we added even-tempered diffuse functions, and d and f functions in its gaps. It has no counterpoise correction. Of the functionals, r²SCAN is the main one, and only ωB97M-V has a term for dispersion.", "search": "At each distance r²SCAN searched the spins and the numbers of filled σ, π, δ and φ orbitals, in the like double-zeta basis, with real orbitals and the symmetry C2v. It moved one electron at a time, tried the neighbouring distances' configurations and orbitals, and tried opposite spins on the two atoms. The other methods ranked up to twelve of its configurations within 2 eV of its lowest, in that basis. Its own lowest few and each of theirs were then run in the triple-zeta basis, where each method gives its lowest. They all start from r²SCAN's orbitals, so they can miss a state that it puts higher or lacks, as where Hartree–Fock would part the two spins further, or slide into another of the same symmetry. No solution's stability was tested, so one may be a saddle point, and too high. For each free atom, up to eight within 2 eV were run in every method. A d-block atom was also run from every high-spin filling of its s and d orbitals, and of their hybrids. Under about 100 eV, Hartree–Fock then made a like search of its own for the pair, and gives the lower of its two results. MP2 and CCSD(T) weren't run on that search's states.", "correlated_methods": "CCSD(T) is unrestricted MP2 in the triple-zeta basis, plus the difference between CCSD(T) and MP2 in the double-zeta one, without its highest empty orbitals. For the pair it's the lowest over the configurations that are lowest in r²SCAN, ωB97M-V or MP2. A run with an amplitude over 0.6 has broken down, and isn't counted, for the pair or for an atom. CCSD(T) also needs the same Hartree–Fock determinant in both bases. So under 100 eV it isn't given where a jump in the difference between their MP2 correlation energies suggests otherwise, as at about 0.2% of points. MP2 and CCSD(T) correlate the outer 24 of the 128 electrons, and are given only at distances where a gap still lies between those and the rest. In MP2 tests of four heavy pairs that freeze shallow shells, that raised the repulsion by up to 4% at 20 to 110 eV, and by up to 16% at a few eV.", "formulas": "ZBL, Kr–C and Molière aren't calculations of this pair. They're the general screened Coulomb formulas that simulators of sputtering and implantation use, with the last two on Firsov's screening length, as in SDTrimSP's manual (Mutzke et al., report IPP 2019-02).", "numerical_checks": "A sample of 89 pairs was searched again, about twice as widely. Atoms with open d shells are the hardest to search, and there is one such atom in 39 of those pairs, and two in 14. Of the sample's 1845 distances, the second search was over 0.05 eV lower at 5 (at worst by 0.08 eV, for Mg–La at 2.2 Å, or 4% of its energy of 2.11 eV), and the first at 4 (at worst by 0.12 eV, for Br–Zr at 2 Å, or 7.1% of its energy of -1.67 eV). At 24 test geometries of 12 pairs, a much finer grid, exact integrals on the same density, and dropping fewer nearly dependent functions each moved r²SCAN's repulsion by at most 0.004 eV, and at most 0.7%.", "lab_check": "This sort of pair hasn't been checked against measurements, which we have only for pairs of noble gases. Pairs of noble gases missed our check against 26 curves of 14 pairs, which were fitted to the scattering of fast beams between 1954 and 1974, and mostly come from one review (Leonas, Sov. Phys. Usp. 15, 266 (1973)). At the middles of those curves, from 0.4 to 78 eV, r²SCAN's closest approach is off by a mean 5.4% (the mark was 5%, the signed mean is +3.7% and the worst 13%), CCSD(T)'s by 5.4% and the ZBL formula's by 9.7%. In its changes between pairs, of a mean 0.61 Å, r²SCAN is off by 21% (the mark was a third), with the right sign in 219 of the 222 over 0.1 Å.", "doubts": ["All the methods lack spin–orbit coupling, which is strong in Pt. In rough tests of six pairs with W, Pt, Pb or Bi (smeared r²SCAN without spin, in the double-zeta basis), it raised the repulsion by 8 to 48% at 2 to 5 eV, and moved it by up to 5% near 35 eV, and by at most 0.6% over 200 eV. So the last few eV are probably too low, and the free atom's spin needn't be the real one's."], "free_atoms_in_r²SCAN": {"Sn": {"spin": 2, "highest_filled_level_eV": -4.41}, "Pt": {"spin": 2, "highest_filled_level_eV": -5.54}}, "energies_eV": [{"distance_Å": 0.4, "r²SCAN": 8485.5, "LDA": 8463.2, "PBE0": 8479.9, "ωB97M-V": 8484.7, "Hartree–Fock": 8495.3, "ZBL": 9342.7, "Kr–C": 8114.3, "Molière": 9845.3}, {"distance_Å": 0.45, "r²SCAN": 5904.5, "LDA": 5886.3, "PBE0": 5900.7, "ωB97M-V": 5904.8, "Hartree–Fock": 5914.1, "ZBL": 6578.3, "Kr–C": 5639.6, "Molière": 7108.2}, {"distance_Å": 0.5, "r²SCAN": 4247.6, "LDA": 4232.8, "PBE0": 4245.1, "ωB97M-V": 4248.4, "Hartree–Fock": 4257.0, "ZBL": 4738.6, "Kr–C": 4008.9, "Molière": 5209.1}, {"distance_Å": 0.6, "r²SCAN": 2356.8, "LDA": 2345.3, "PBE0": 2355.5, "ωB97M-V": 2358.2, "Hartree–Fock": 2367.4, "ZBL": 2591.9, "Kr–C": 2136.5, "Molière": 2888.1}, {"distance_Å": 0.7, "r²SCAN": 1356.3, "LDA": 1347.0, "PBE0": 1355.3, "ωB97M-V": 1357.5, "Hartree–Fock": 1365.5, "ZBL": 1494.7, "Kr–C": 1200.6, "Molière": 1650.0}, {"distance_Å": 0.8, "r²SCAN": 801.4, "LDA": 794.4, "PBE0": 800.9, "ωB97M-V": 802.6, "Hartree–Fock": 809.0, "ZBL": 896.8, "Kr–C": 700.5, "Molière": 962.8}, {"distance_Å": 0.9, "r²SCAN": 492.5, "LDA": 487.0, "PBE0": 492.3, "ωB97M-V": 493.5, "Hartree–Fock": 498.8, "MP2": 495.5, "CCSD(T)": 496.4, "ZBL": 555.4, "Kr–C": 419.8, "Molière": 570.8}, {"distance_Å": 1.0, "r²SCAN": 311.8, "LDA": 307.2, "PBE0": 311.8, "ωB97M-V": 312.8, "Hartree–Fock": 317.8, "MP2": 314.0, "CCSD(T)": 315.0, "ZBL": 353.4, "Kr–C": 256.5, "Molière": 342.6}, {"distance_Å": 1.1, "r²SCAN": 199.9, "LDA": 196.1, "PBE0": 200.1, "ωB97M-V": 200.9, "Hartree–Fock": 205.6, "MP2": 201.3, "CCSD(T)": 202.4, "ZBL": 230.2, "Kr–C": 159.1, "Molière": 207.8}, {"distance_Å": 1.2, "r²SCAN": 128.8, "LDA": 125.6, "PBE0": 129.2, "ωB97M-V": 129.8, "Hartree–Fock": 134.0, "MP2": 129.6, "CCSD(T)": 130.7, "ZBL": 153.1, "Kr–C": 99.74, "Molière": 127.0}, {"distance_Å": 1.3, "r²SCAN": 83.02, "LDA": 80.24, "PBE0": 83.46, "ωB97M-V": 84.03, "Hartree–Fock": 87.65, "MP2": 83.13, "CCSD(T)": 84.35, "ZBL": 103.9, "Kr–C": 63.08, "Molière": 78.22}, {"distance_Å": 1.4, "r²SCAN": 52.33, "LDA": 49.85, "PBE0": 52.77, "ωB97M-V": 53.33, "Hartree–Fock": 56.81, "MP2": 51.87, "CCSD(T)": 53.18, "ZBL": 71.69, "Kr–C": 40.18, "Molière": 48.45}, {"distance_Å": 1.5, "r²SCAN": 31.78, "LDA": 29.41, "PBE0": 32.16, "ωB97M-V": 32.67, "Hartree–Fock": 36.32, "MP2": 30.93, "CCSD(T)": 32.16, "ZBL": 50.27, "Kr–C": 25.74, "Molière": 30.16}, {"distance_Å": 1.6, "r²SCAN": 18.2, "LDA": 16.1, "PBE0": 18.61, "ωB97M-V": 19.07, "Hartree–Fock": 22.67, "MP2": 17.3, "CCSD(T)": 18.46, "ZBL": 35.74, "Kr–C": 16.57, "Molière": 18.86}, {"distance_Å": 1.8, "r²SCAN": 3.638, "LDA": 1.901, "PBE0": 4.089, "ωB97M-V": 4.474, "Hartree–Fock": 7.808, "MP2": 2.764, "CCSD(T)": 3.781, "ZBL": 18.73, "Kr–C": 6.949, "Molière": 7.459}, {"distance_Å": 2.0, "r²SCAN": -2.229, "LDA": -3.746, "PBE0": -1.758, "ωB97M-V": -1.415, "Hartree–Fock": 1.771, "MP2": -2.989, "CCSD(T)": -2.127, "ZBL": 10.2, "Kr–C": 2.952, "Molière": 2.987}, {"distance_Å": 2.2, "r²SCAN": -4.21, "LDA": -5.592, "PBE0": -3.731, "ωB97M-V": -3.4, "Hartree–Fock": -0.329, "MP2": -4.806, "CCSD(T)": -4.13, "ZBL": 5.712, "Kr–C": 1.267, "Molière": 1.208}], "closest_approach": {"about": "The turning point of a head-on collision with that energy in the centre-of-mass frame, by interpolating each method's energies.", "values": [{"energy_eV": 1, "distance_Å": {"r²SCAN": 1.867, "LDA": 1.822, "PBE0": 1.881, "ωB97M-V": 1.893, "Hartree–Fock": 2.047, "MP2": 1.844, "CCSD(T)": 1.871, "ZBL": 2.842, "Kr–C": 2.256, "Molière": 2.242}, "formulas'_errors_in_%_of_r²SCAN's_distance": {"ZBL": 52.2, "Kr–C": 20.8, "Molière": 20.1}, "of_the_methods_but_Hartree–Fock": {"spread_in_%_of_r²SCAN's_distance": 3.8, "against_ZBL": "all stop the atoms closer together"}}, {"energy_eV": 3, "distance_Å": {"r²SCAN": 1.815, "LDA": 1.775, "PBE0": 1.826, "ωB97M-V": 1.835, "Hartree–Fock": 1.942, "MP2": 1.795, "CCSD(T)": 1.818, "ZBL": 2.431, "Kr–C": 1.996, "Molière": 1.999}, "formulas'_errors_in_%_of_r²SCAN's_distance": {"ZBL": 34.0, "Kr–C": 10.0, "Molière": 10.1}, "of_the_methods_but_Hartree–Fock": {"spread_in_%_of_r²SCAN's_distance": 3.3, "against_ZBL": "all stop the atoms closer together"}}, {"energy_eV": 10, "distance_Å": {"r²SCAN": 1.69, "LDA": 1.665, "PBE0": 1.696, "ωB97M-V": 1.702, "Hartree–Fock": 1.757, "MP2": 1.678, "CCSD(T)": 1.693, "ZBL": 2.007, "Kr–C": 1.716, "Molière": 1.736}, "formulas'_errors_in_%_of_r²SCAN's_distance": {"ZBL": 18.7, "Kr–C": 1.5, "Molière": 2.7}, "of_the_methods_but_Hartree–Fock": {"spread_in_%_of_r²SCAN's_distance": 2.2, "against_ZBL": "all stop the atoms closer together"}}, {"energy_eV": 30, "distance_Å": {"r²SCAN": 1.511, "LDA": 1.496, "PBE0": 1.513, "ωB97M-V": 1.517, "Hartree–Fock": 1.542, "MP2": 1.506, "CCSD(T)": 1.513, "ZBL": 1.653, "Kr–C": 1.465, "Molière": 1.501}, "formulas'_errors_in_%_of_r²SCAN's_distance": {"ZBL": 9.4, "Kr–C": -3.0, "Molière": -0.7}, "of_the_methods_but_Hartree–Fock": {"spread_in_%_of_r²SCAN's_distance": 1.3, "against_ZBL": "all stop the atoms closer together"}}, {"energy_eV": 100, "distance_Å": {"r²SCAN": 1.258, "LDA": 1.251, "PBE0": 1.259, "ωB97M-V": 1.26, "Hartree–Fock": 1.269, "MP2": 1.259, "CCSD(T)": 1.261, "ZBL": 1.31, "Kr–C": 1.199, "Molière": 1.249}, "formulas'_errors_in_%_of_r²SCAN's_distance": {"ZBL": 4.1, "Kr–C": -4.7, "Molière": -0.7}, "of_the_methods_but_Hartree–Fock": {"spread_in_%_of_r²SCAN's_distance": 0.8, "against_ZBL": "all stop the atoms closer together"}}, {"energy_eV": 300, "distance_Å": {"r²SCAN": 1.009, "LDA": 1.005, "PBE0": 1.009, "ωB97M-V": 1.009, "Hartree–Fock": 1.013, "MP2": 1.01, "CCSD(T)": 1.011, "ZBL": 1.038, "Kr–C": 0.968, "Molière": 1.026}, "formulas'_errors_in_%_of_r²SCAN's_distance": {"ZBL": 2.9, "Kr–C": -4.0, "Molière": 1.8}, "of_the_methods_but_Hartree–Fock": {"spread_in_%_of_r²SCAN's_distance": 0.6, "against_ZBL": "all stop the atoms closer together"}}, {"energy_eV": 1000, "distance_Å": {"r²SCAN": 0.757, "LDA": 0.756, "PBE0": 0.757, "ωB97M-V": 0.757, "Hartree–Fock": 0.759, "ZBL": 0.778, "Kr–C": 0.733, "Molière": 0.793}, "formulas'_errors_in_%_of_r²SCAN's_distance": {"ZBL": 2.8, "Kr–C": -3.1, "Molière": 4.7}, "of_the_methods_but_Hartree–Fock": {"spread_in_%_of_r²SCAN's_distance": 0.2, "against_ZBL": "all stop the atoms closer together"}}, {"energy_eV": 3000, "distance_Å": {"r²SCAN": 0.558, "LDA": 0.557, "PBE0": 0.558, "ωB97M-V": 0.558, "Hartree–Fock": 0.558, "ZBL": 0.575, "Kr–C": 0.545, "Molière": 0.593}, "formulas'_errors_in_%_of_r²SCAN's_distance": {"ZBL": 3.1, "Kr–C": -2.3, "Molière": 6.4}, "of_the_methods_but_Hartree–Fock": {"spread_in_%_of_r²SCAN's_distance": 0.1, "against_ZBL": "all stop the atoms closer together"}}]}, "momentum_transfer_cross_section": {"about": "The classical scattering integral of 1 − cos θ over the impact area, at that energy in the centre-of-mass frame, by our own quadrature. A calculated curve counts only where it's positive, so the pair's attraction is left out. The nuclear stopping is the energy that the moving atom loses to one at rest, integrated over the impact area, and so is that area times half its loss in a head-on collision. It's for the elements' mean masses, and leaves out electronic stopping.", "values": [{"energy_eV": 100, "area_Å²": {"r²SCAN": 5.66, "LDA": 5.59, "PBE0": 5.66, "ωB97M-V": 5.68, "Hartree–Fock": 5.76, "MP2": 5.65, "CCSD(T)": 5.68, "ZBL": 6.18, "Kr–C": 5.09, "Molière": 5.46}, "formulas'_errors_in_%_of_r²SCAN's_area": {"ZBL": 9.3, "Kr–C": -10.0, "Molière": -3.5}, "nuclear_stopping": {"Sn on Pt": {"energy_in_the_laboratory_eV": 161, "eV_Å²": {"r²SCAN": 428.0, "ZBL": 468.0}}, "Pt on Sn": {"energy_in_the_laboratory_eV": 264, "eV_Å²": {"r²SCAN": 703.0, "ZBL": 768.0}}}}, {"energy_eV": 300, "area_Å²": {"r²SCAN": 3.75, "LDA": 3.73, "PBE0": 3.75, "ωB97M-V": 3.76, "Hartree–Fock": 3.78, "MP2": 3.77, "CCSD(T)": 3.77, "ZBL": 3.94, "Kr–C": 3.4, "Molière": 3.77}, "formulas'_errors_in_%_of_r²SCAN's_area": {"ZBL": 5.0, "Kr–C": -9.5, "Molière": 0.4}, "nuclear_stopping": {"Sn on Pt": {"energy_in_the_laboratory_eV": 483, "eV_Å²": {"r²SCAN": 852.0, "ZBL": 894.0}}, "Pt on Sn": {"energy_in_the_laboratory_eV": 793, "eV_Å²": {"r²SCAN": 1400.0, "ZBL": 1470.0}}}}, {"energy_eV": 1000, "area_Å²": {"r²SCAN": 2.17, "LDA": 2.16, "PBE0": 2.17, "ωB97M-V": 2.17, "Hartree–Fock": 2.18, "ZBL": 2.28, "Kr–C": 2.02, "Molière": 2.33}, "formulas'_errors_in_%_of_r²SCAN's_area": {"ZBL": 5.1, "Kr–C": -7.0, "Molière": 7.4}, "nuclear_stopping": {"Sn on Pt": {"energy_in_the_laboratory_eV": 1609, "eV_Å²": {"r²SCAN": 1640.0, "ZBL": 1720.0}}, "Pt on Sn": {"energy_in_the_laboratory_eV": 2643, "eV_Å²": {"r²SCAN": 2690.0, "ZBL": 2830.0}}}}, {"energy_eV": 3000, "area_Å²": {"r²SCAN": 1.22, "LDA": 1.22, "PBE0": 1.22, "ωB97M-V": 1.22, "Hartree–Fock": 1.22, "ZBL": 1.29, "Kr–C": 1.15, "Molière": 1.37}, "formulas'_errors_in_%_of_r²SCAN's_area": {"ZBL": 5.3, "Kr–C": -5.7, "Molière": 11.7}, "nuclear_stopping": {"Sn on Pt": {"energy_in_the_laboratory_eV": 4826, "eV_Å²": {"r²SCAN": 2770.0, "ZBL": 2920.0}}, "Pt on Sn": {"energy_in_the_laboratory_eV": 7930, "eV_Å²": {"r²SCAN": 4560.0, "ZBL": 4800.0}}}}]}, "electronic_states": {"about": "In r²SCAN. The screening is the energy as a share of the bare nuclei's repulsion. The spin is the excess of electrons with one spin over those with the other, or 2S. Where S² is well over S(S + 1), the determinant mixes several spin states, and its spin needn't be the true ground state's. Other methods' spins are given where their lowest configuration's differs. A dipole is positive if the second atom's end is. The next configuration's energy is over the lowest's, and is given only where one that was run lies within 1 eV. It has to differ in its numbers of σ, π, δ or φ electrons, or of doubly filled orbitals.", "values": [{"distance_Å": 0.4, "screening": 0.0604, "electrons": "44 σ, 52 π, 24 δ, 8 φ", "spin": 0, "S²": 0.0, "highest_filled_level_eV": -5.79, "dipole_D": 1.64, "starts_tried": 7}, {"distance_Å": 0.45, "screening": 0.0473, "electrons": "44 σ, 52 π, 24 δ, 8 φ", "spin": 0, "S²": 0.0, "highest_filled_level_eV": -5.91, "dipole_D": 0.4, "spin_in_other_methods": {"Hartree–Fock": 2}, "next_configuration_eV": 0.4, "starts_tried": 17}, {"distance_Å": 0.5, "screening": 0.0378, "electrons": "45 σ, 52 π, 24 δ, 7 φ", "spin": 2, "S²": 2.01, "highest_filled_level_eV": -5.52, "dipole_D": -1.03, "next_configuration_eV": 0.66, "starts_tried": 15}, {"distance_Å": 0.6, "screening": 0.0252, "electrons": "46 σ, 52 π, 24 δ, 6 φ", "spin": 0, "S²": 1.0, "highest_filled_level_eV": -2.12, "dipole_D": 0.84, "spin_in_other_methods": {"LDA": 2, "PBE0": 2, "ωB97M-V": 2, "Hartree–Fock": 2}, "starts_tried": 20}, {"distance_Å": 0.7, "screening": 0.0169, "electrons": "46 σ, 54 π, 24 δ, 4 φ", "spin": 2, "S²": 2.01, "highest_filled_level_eV": -3.4, "dipole_D": -2.03, "next_configuration_eV": 0.94, "starts_tried": 19}, {"distance_Å": 0.8, "screening": 0.0114, "electrons": "46 σ, 54 π, 24 δ, 4 φ", "spin": 2, "S²": 2.01, "highest_filled_level_eV": -4.37, "dipole_D": -1.93, "starts_tried": 13}, {"distance_Å": 0.9, "screening": 0.00789, "electrons": "46 σ, 54 π, 24 δ, 4 φ", "spin": 2, "S²": 2.01, "highest_filled_level_eV": -5.74, "dipole_D": -1.25, "starts_tried": 10}, {"distance_Å": 1.0, "screening": 0.00555, "electrons": "46 σ, 54 π, 24 δ, 4 φ", "spin": 2, "S²": 2.01, "highest_filled_level_eV": -6.11, "dipole_D": -0.69, "next_configuration_eV": 0.98, "starts_tried": 11}, {"distance_Å": 1.1, "screening": 0.00392, "electrons": "46 σ, 54 π, 24 δ, 4 φ", "spin": 2, "S²": 2.01, "highest_filled_level_eV": -5.68, "dipole_D": -0.53, "starts_tried": 11}, {"distance_Å": 1.2, "screening": 0.00275, "electrons": "46 σ, 54 π, 24 δ, 4 φ", "spin": 2, "S²": 2.01, "highest_filled_level_eV": -5.12, "dipole_D": -0.21, "starts_tried": 28}, {"distance_Å": 1.3, "screening": 0.00192, "electrons": "46 σ, 54 π, 24 δ, 4 φ", "spin": 2, "S²": 2.03, "highest_filled_level_eV": -4.58, "dipole_D": -0.18, "next_configuration_eV": 0.02, "starts_tried": 30}, {"distance_Å": 1.4, "screening": 0.0013, "electrons": "47 σ, 53 π, 24 δ, 4 φ", "spin": 2, "S²": 2.01, "highest_filled_level_eV": -4.1, "dipole_D": -1.19, "spin_in_other_methods": {"LDA": 0, "MP2": 0, "CCSD(T)": 0}, "next_configuration_eV": 0.26, "starts_tried": 31}, {"distance_Å": 1.5, "screening": 0.000849, "electrons": "48 σ, 52 π, 24 δ, 4 φ", "spin": 0, "S²": 0.0, "highest_filled_level_eV": -4.42, "dipole_D": -0.85, "spin_in_other_methods": {"Hartree–Fock": 2}, "next_configuration_eV": 0.57, "starts_tried": 25}, {"distance_Å": 1.6, "screening": 0.000519, "electrons": "48 σ, 52 π, 24 δ, 4 φ", "spin": 0, "S²": 0.0, "highest_filled_level_eV": -4.81, "dipole_D": -0.68, "starts_tried": 25}, {"distance_Å": 1.8, "screening": 0.000117, "electrons": "48 σ, 52 π, 24 δ, 4 φ", "spin": 0, "S²": 0.0, "highest_filled_level_eV": -5.24, "dipole_D": -0.74, "starts_tried": 29}, {"distance_Å": 2.0, "screening": -7.94e-05, "electrons": "48 σ, 52 π, 24 δ, 4 φ", "spin": 0, "S²": 0.0, "highest_filled_level_eV": -5.37, "dipole_D": -1.11, "starts_tried": 29}, {"distance_Å": 2.2, "screening": -0.000165, "electrons": "48 σ, 52 π, 24 δ, 4 φ", "spin": 0, "S²": 0.0, "highest_filled_level_eV": -5.29, "dipole_D": -1.64, "starts_tried": 33}]}, "convergence_with_the_basis": [{"distance_Å": 0.6, "r²SCAN_eV": {"double_zeta": 2388.9, "triple_zeta": 2356.8, "quadruple_zeta": 2346.6}, "triple_over_quadruple_in_%": 0.4}, {"distance_Å": 1.0, "r²SCAN_eV": {"double_zeta": 317.7, "triple_zeta": 311.8, "quadruple_zeta": 309.8}, "triple_over_quadruple_in_%": 0.7}, {"distance_Å": 1.5, "r²SCAN_eV": {"double_zeta": 32.34, "triple_zeta": 31.78, "quadruple_zeta": 31.63}, "triple_over_quadruple_in_%": 0.5}, {"distance_Å": 1.8, "r²SCAN_eV": {"double_zeta": 3.828, "triple_zeta": 3.638, "quadruple_zeta": 3.582}, "triple_over_quadruple_in_%": 1.6}], "against_VASP": {"about": "How close VASP's PAW files can come. These are other runs than those above: r²SCAN without spin and with Fermi smearing of 0.3 eV, for the pair and its atoms, so that both codes treat spin and occupations alike. The values are free energies. VASP had its PBE-made files, a cubic box of 11 Å and the stated cutoff. Its error is against PySCF with all electrons, and includes those of its frozen cores, its overlapping spheres, its cutoff and its box, and that of PySCF's basis. The box's reached 3.5% in tests with Cs, at 3 eV. VASP's error is given as a percentage only where the all-electron repulsion is over 3 eV. A null is a run that didn't converge or finish, as VASP's may not where its spheres overlap far.", "values": [{"distance_Å": 1.1, "all_electrons_eV": 200.2, "VASP_eV": {"Sn and Pt at 400 eV": 60.15, "Sn_d and Pt_pv at 400 eV": 130.7, "Sn_sv_GW and Pt_sv_GW at 900 eV": 228.3}, "error_in_%": {"Sn and Pt at 400 eV": -70.0, "Sn_d and Pt_pv at 400 eV": -34.7, "Sn_sv_GW and Pt_sv_GW at 900 eV": 14.0}}, {"distance_Å": 1.2, "all_electrons_eV": 129.1, "VASP_eV": {"Sn and Pt at 400 eV": 42.33, "Sn_d and Pt_pv at 400 eV": 86.07, "Sn_sv_GW and Pt_sv_GW at 900 eV": 142.3}, "error_in_%": {"Sn and Pt at 400 eV": -67.2, "Sn_d and Pt_pv at 400 eV": -33.3, "Sn_sv_GW and Pt_sv_GW at 900 eV": 10.3}}, {"distance_Å": 1.3, "all_electrons_eV": 83.03, "VASP_eV": {"Sn and Pt at 400 eV": 29.7, "Sn_d and Pt_pv at 400 eV": 57.74, "Sn_sv_GW and Pt_sv_GW at 900 eV": 88.55}, "error_in_%": {"Sn and Pt at 400 eV": -64.2, "Sn_d and Pt_pv at 400 eV": -30.5, "Sn_sv_GW and Pt_sv_GW at 900 eV": 6.6}}, {"distance_Å": 1.4, "all_electrons_eV": 52.34, "VASP_eV": {"Sn and Pt at 400 eV": 20.66, "Sn_d and Pt_pv at 400 eV": 38.83, "Sn_sv_GW and Pt_sv_GW at 900 eV": 54.49}, "error_in_%": {"Sn and Pt at 400 eV": -60.5, "Sn_d and Pt_pv at 400 eV": -25.8, "Sn_sv_GW and Pt_sv_GW at 900 eV": 4.1}}, {"distance_Å": 1.5, "all_electrons_eV": 31.9, "VASP_eV": {"Sn and Pt at 400 eV": 13.92, "Sn_d and Pt_pv at 400 eV": 25.45, "Sn_sv_GW and Pt_sv_GW at 900 eV": 32.66}, "error_in_%": {"Sn and Pt at 400 eV": -56.4, "Sn_d and Pt_pv at 400 eV": -20.2, "Sn_sv_GW and Pt_sv_GW at 900 eV": 2.4}}, {"distance_Å": 1.6, "all_electrons_eV": 18.42, "VASP_eV": {"Sn and Pt at 400 eV": 8.619, "Sn_d and Pt_pv at 400 eV": 15.74, "Sn_sv_GW and Pt_sv_GW at 900 eV": 18.67}, "error_in_%": {"Sn and Pt at 400 eV": -53.2, "Sn_d and Pt_pv at 400 eV": -14.6, "Sn_sv_GW and Pt_sv_GW at 900 eV": 1.3}}, {"distance_Å": 1.8, "all_electrons_eV": 3.904, "VASP_eV": {"Sn and Pt at 400 eV": 1.176, "Sn_d and Pt_pv at 400 eV": 3.669, "Sn_sv_GW and Pt_sv_GW at 900 eV": 3.905}, "error_in_%": {"Sn and Pt at 400 eV": -69.9, "Sn_d and Pt_pv at 400 eV": -6.0, "Sn_sv_GW and Pt_sv_GW at 900 eV": 0.0}}, {"distance_Å": 2.0, "all_electrons_eV": -1.968, "VASP_eV": {"Sn and Pt at 400 eV": -2.678, "Sn_d and Pt_pv at 400 eV": -1.96, "Sn_sv_GW and Pt_sv_GW at 900 eV": -1.992}}, {"distance_Å": 2.2, "all_electrons_eV": -3.984, "VASP_eV": {"Sn and Pt at 400 eV": -4.146, "Sn_d and Pt_pv at 400 eV": -3.983, "Sn_sv_GW and Pt_sv_GW at 900 eV": -3.999}}, {"distance_Å": 2.4, "all_electrons_eV": -4.316, "VASP_eV": {"Sn and Pt at 400 eV": -4.353, "Sn_d and Pt_pv at 400 eV": -4.318, "Sn_sv_GW and Pt_sv_GW at 900 eV": -4.322}}]}, "run_times": ["a free atom's levels in PySCF, in r²SCAN and then Hartree–Fock, to choose its frozen core, 2 runs (1 atoms): 9 to 10 s each on 16 vCPUs (AMD EPYC).", "all-electron runs of a free atom in PySCF: a search of its configurations in r²SCAN, and then LDA, PBE0, ωB97M-V, Hartree–Fock, MP2 and CCSD(T), 2 runs (1 atoms): 31 to 421 s each on 16 vCPUs (AMD EPYC).", "all-electron runs of the pair at each distance in PySCF: a search of its configurations in r²SCAN, and then LDA, PBE0, ωB97M-V, Hartree–Fock, MP2 and CCSD(T) (2 atoms): 5,547 s on 32 vCPUs (AMD EPYC).", "a search of the pair's configurations, in all-electron Hartree–Fock in PySCF (2 atoms): 3,465 s on 32 vCPUs (AMD EPYC).", "all-electron runs of a free atom in PySCF, from each high-spin filling of its s and d orbitals: r²SCAN, LDA, PBE0, ωB97M-V, Hartree–Fock, MP2 and CCSD(T) (1 atoms): 360 s on 16 vCPUs (AMD EPYC).", "all-electron r²SCAN single points without spin in PySCF, of the pair and its atoms (2 atoms): 386 s on 16 vCPUs (Intel Xeon)."]}